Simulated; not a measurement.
{"formula": "Sc2Hf2Zr3", "space_group": "C2/m", "property": "Bader charges", "method": {"name": "r²SCAN, with Bader's analysis of an all-electron density by linearised augmented plane waves (LAPW), on the structure that was relaxed by PAW", "program": "The DFT code, after a first analysis in the DFT code", "known_error": "LAPW is used since a first analysis by PAW showed a very flat density between the atoms. There a small change of the density can create, remove or multiply the electrons outside the atoms, and the DFT code warns that even a small error or strain can change an atom's charge by over 1 e. We give no figure for LAPW's own error, and these values are for one functional, one volume and one k-mesh, and for its default basis. A larger basis can still change or remove a faint maximum."}, "notes": ["Sites are numbered by element in the order of the structure's list, and are given only where an element's atoms differ by 0.05 e or more.", "A Bader charge is not an oxidation state: in a salt it's usually smaller, and in an alloy it also counts how the atoms share the space.", "Our own script averages the atoms' charges, and gives any maximum of the density on a bond between two like atoms of a non-metal or metalloid to those atoms.", "Electrons between the atoms, as in an electride, count as an atom's unless the density has a maximum there.", "The values leave out spin–orbit coupling."], "values": {"mean_charges_e": {"Sc": 0.95, "Hf": -0.53, "Zr": -0.28}, "charges_of_unlike_sites_e": {"Zr1": 0.13, "Zr2": -0.49}, "mean_basin_volumes_Å3": {"Sc": 14.9, "Hf": 27.9, "Zr": 25.4}}, "structure": {"cell": {"a": 14.949, "b": 3.176, "c": 7.804, "beta": 119.14}, "sites": [["Sc", "4i", 0.0719, 0, 0.4312], ["Hf", "4i", 0.3541, 0, 0.1497], ["Zr", "2a", 0, 0, 0], ["Zr", "4i", 0.2942, 0, 0.7188]], "relaxed_in": "r²SCAN", "starting_structure": "a calculated one from the Alexandria database"}, "ground_state": {"method": "r²SCAN", "program": "dft", "energy_above_hull_meV_per_atom": 72, "magnetic_order": "none"}, "notes_on_the_results": {"notes": ["LAPW finds no maxima of the density that belong to no atom, but a small change of the density could create some.", "A run by PAW on the same build, with a cutoff of 700 eV, has no electrons outside the atoms, and the same charges within 0.01 e."]}, "run_times": {"this_property": ["r²SCAN single point with Bader charges (7 atoms, 540 k-points): 44 s on 4 vCPUs (AMD EPYC).", "r²SCAN all-electron LAPW single point with Bader charges (7 atoms, 540 k-points): 3.1 min on 4 vCPUs (Intel Xeon).", "r²SCAN single point with Bader charges (7 atoms, 540 k-points, 700 eV cutoff): 31 s on 4 vCPUs (Intel Xeon).", "Together these used 17 vCPU-minutes."]}}